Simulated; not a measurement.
{"formula": "Co3RhTe8", "space_group": "C2/m", "property": "relaxed structure and formation energy", "method": {"name": "r²SCAN+rVV10", "program": "dft", "known_error": "On layered crystals in our tests, it missed measured formation enthalpies by 0.08 eV per atom and volumes by 1.9% on average. Its competing phases and elements may have used any of our builds. Put on one zero, their energies agreed within 0.13 meV per atom in nine of ten, but about one magnetic run in fifty ended in another state."}, "notes": ["A learned potential took the relaxation's first steps, and DFT finished it. No distortion of lower symmetry was looked for, except any that an order of spins or orbitals brings, so the crystal may be unstable against one.", "The values with spin–orbit coupling rest on a further run, with no atom moved. All the others leave it out.", "The hull is built from a list of measured and predicted phases of these elements, in the same method. Most of those were relaxed by a learned potential and then loosely by DFT, which in a few left the potential's cell as it was.", "In our tests the cohesive energies of 22 transition metals missed by 0.4 eV per atom on average, and a compound carries its elements' errors in proportion.", "The states at the Fermi level are averaged over about 0.1 eV.", "A label such as Co1 counts that element's sites, in the structure's order.", "The formation energy is relative to ferromagnetic fcc Co (lower in r²SCAN+rVV10 than its usual form), fcc Rh and trigonal Te.", "Our list of phases has no other structure of this formula, so none was compared."], "structure": {"cell": {"a": 11.036, "b": 7.579, "c": 8.584, "beta": 130.04}, "sites": [["Co", "2a", 0, 0, 0], ["Co", "4f", 0.25, 0.25, 0.5], ["Rh", "2b", 0, 0.5, 0], ["Te", "4i", 0.0482, 0, 0.3327], ["Te", "4i", 0.4495, 0, 0.6566], ["Te", "8j", 0.2083, 0.2422, 0.1724]], "relaxed_in": "r²SCAN+rVV10", "before_relaxation": {"source": "a calculated one from the Alexandria database", "space_group": "C2/m", "cell": {"a": 11.108, "b": 7.654, "c": 8.638, "beta": 129.77}, "sites": [["Co", "2a", 0, 0, 0], ["Co", "4f", 0.25, 0.25, 0.5], ["Rh", "2b", 0, 0.5, 0], ["Te", "4i", 0.0496, 0, 0.3341], ["Te", "4i", 0.4478, 0, 0.6548], ["Te", "8j", 0.2074, 0.2416, 0.1718]]}}, "values": {"formation_energy_eV_per_atom": -0.235, "energy_above_hull_meV_per_atom": 29, "cohesive_energy_eV_per_atom": 3.64, "band_gap_eV": 0.0, "states_at_fermi_level_per_eV_per_atom": 0.44, "unenhanced_sommerfeld_coefficient_mJ_per_K2_per_mol_of_atoms": 1.05, "density_g_per_cm3": 7.86, "volume_Å3_per_atom": 22.91, "magnetic_order": "none", "formation_energy_with_spin_orbit_eV_per_atom": -0.237, "band_gap_with_spin_orbit_eV": 0.0, "states_at_fermi_level_with_spin_orbit_per_eV_per_atom": 0.46, "dimensions_of_bonding": 2, "is_polar": false, "nearest_neighbours_Å": {"Co–Te": 2.54, "Rh–Te": 2.62}, "neighbours": {"Co1": "6 Te (4 at 2.54 and 2 at 2.55 Å) [CoTe₆ octahedron, angles 84 to 96°]", "Co2": "6 Te (4 at 2.54 and 2 at 2.55 Å) [CoTe₆ octahedron, angles 84 to 96°]", "Rh": "6 Te (2 at 2.62 and 4 at 2.63 Å) [RhTe₆ octahedron, angles 84 to 96°]", "Te1": "3 Co at 2.55 Å", "Te2": "2 Co at 2.54 Å and 1 Rh at 2.62 Å", "Te3": "2 Co at 2.54 Å and 1 Rh at 2.63 Å"}, "shortest_distances_of_other_pairs_Å": {"Co–Co": 3.79, "Co–Rh": 3.79}, "lowest_mixture_of_other_formulas": [{"formula": "CoTe2", "space_group": "Pnnm", "share_of_atoms": 0.75, "formation_energy_eV_per_atom": -0.192, "structure_is_from": "the Materials Project"}, {"formula": "RhTe2", "space_group": "C2/m", "share_of_atoms": 0.25, "formation_energy_eV_per_atom": -0.479, "structure_is_by_analogy": true}], "energy_above_that_mixture_meV_per_atom": 29}, "notes_on_the_results": {"notes": ["Through its 6 Te, each Co shares edges with 4 Co and 2 Rh. Through its 6 Te, Rh shares edges with 6 Co.", "The strongest bonds, judged by their lengths, form layers, and the shortest contact between those is Te–Te at 3.51 Å.", "The RhTe₂ in the mixture lies 24 meV per atom below a measured form, which is in space group Pa-3 (COD 4124648).", "No lower state came from starting with parallel or opposed spins."]}, "run_times": {"relaxation_and_ground_state": ["The learned potential PET-OMat, first guess at the structure, which DFT may not use (12 atoms): 14 s on 4 vCPUs (AMD EPYC).", "r²SCAN+rVV10 single point (12 atoms, 32 k-points, spin-polarised): 17 s on 4 vCPUs (AMD EPYC).", "r²SCAN+rVV10 single point, 16 runs (light settings): from 8 s (12 atoms, 180 k-points) to 63 s (24 atoms, 80 k-points, spin-polarised) on 16 vCPUs (AMD EPYC), summing to 6.9 min.", "r²SCAN+rVV10 relaxation, 2 runs (12 atoms): 21 s (150 k-points, 6 steps) and 23 s (336 k-points, 4 steps) on 16 vCPUs (AMD EPYC).", "r²SCAN+rVV10 single point with band energies (12 atoms, 180 k-points, bands at 227 k-points): 19 s on 16 vCPUs (AMD EPYC).", "r²SCAN+rVV10 single point with density of states (12 atoms, 72 k-points, 576-point k-mesh for the density of states): 14 s on 16 vCPUs (AMD EPYC).", "r²SCAN+rVV10+SOC single point with density of states (12 atoms, 72 k-points, 576-point k-mesh for the density of states): 56 s on 16 vCPUs (AMD EPYC).", "Together these used 2.5 vCPU-hours."]}}